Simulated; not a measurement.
{"fragment": "Pt(CH3)", "formula": "PtCH3", "face": "PtSi(011)", "about": "Part of a network of reactions for the thermal atomic layer deposition of PtSi on itself. The slab was cut from the crystal at rev-vdW-DF2's lattice (a = 5.657, b = 3.626, c = 5.967 Å), and is 8.2 Å thick, with its lowest 50% of atoms held and Si outermost. In rev-vdW-DF2 it had the lowest surface energy of 37 endings of 9 low-index faces that aren't polar, each in its smallest cell, at chemical potentials midway between those of the film's equilibria with its two neighbouring solids. In rev-vdW-DF2's tests of this slab with Cl, CO and an adatom, a finer k-mesh than the energies' moved an energy of adsorption by up to 0.02 eV (1.4%), and more held layers by 0.11 eV (9.7%), where the percentages are of those energies' mean size.", "method": "Plane-wave PAW DFT. rev-vdW-DF2 made the structures and vibrations, from starts that learned potentials proposed, and r²SCAN+rVV10, optB88-vdW and RPBE are single points on those structures. optB88-vdW is close kin to rev-vdW-DF2, so their agreement shows little, and RPBE has no dispersion, so it binds large fragments too weakly. A star marks what is adsorbed. Each fragment is alone in its cell on a clean face, where a film that grows is crowded and rough. Energies are electronic, with no zero-point energy unless they say so. The slab is Pt48Si48, with its lowest 48 atoms held, in a cell of 1.58 nm² by 25 Å, with a dipole correction. Its k-mesh is 2×2 shifted for structures and 2×2 shifted for energies, which are extrapolated from a Gaussian smearing of 0.2 eV. Each energy had a search for lower electronic states. rev-vdW-DF2's also tested for a magnet, and the other methods have spin only where it found one. Free molecules and solids were relaxed in rev-vdW-DF2 too, in cells and meshes of their own, and each method has one cutoff for them and the slab. Atoms count as bonded within 1.22 times the sum of their covalent radii plus 0.1 Å, and hollows of different stacking aren't told apart. Wavenumbers are with the slab held still, so by the reduced mass the stretch of a bond to one of its atoms is too low, by up to about half where that atom is much the lighter.", "search": "The learned potential PET-MAD relaxed 40 starts, which were made by docking it at random sites. It then tried 16 changes to the lowest. Another learned potential relaxed 96 more starts. DFT relaxed 5 of the proposed structures.", "known_errors": ["Against 9 binding energies of H, O and small molecules on Ru, Rh and Ir, derived from measurements, the mean absolute error was 0.33 eV (29% of the mean size) in rev-vdW-DF2, 0.49 (43%) in r²SCAN+rVV10, 0.33 (29%) in optB88-vdW and 0.29 (25%) in RPBE. In rev-vdW-DF2, all of them were too strong. RPBE's error is mostly that of NH₃ and two alkanes, which it binds too weakly or not at all. In rev-vdW-DF2, 7 differences between them of over 0.2 eV (0.61 on average) were 25% off, and 100% had the right sign. So rev-vdW-DF2 missed our pass mark (0.2 eV and 25%, with differences under 50% off and 85% right in sign). Trends between faces are barely tested. No measured case had a halogen, a precursor or a large ligand, or was on Mo or a compound.", "In all 26 whole reactions that were checked against tabulated enthalpies (of metal halides, carbonyls and RuO₄), all four methods put the way from the gaseous precursor to the film too far uphill, by a mean 1.6 to 1.9 eV a molecule (47% to 57% of the mean size). Their spread doesn't show this error, and how it's shared among the steps is unknown.", "A random 75 early fragments were searched again, about three times as hard and from another seed. In rev-vdW-DF2 that found a state over 0.1 eV lower (3% of a mean formation energy) in 6 of them, by at most 0.8 eV. The larger ones among them had had about 50 to 65 starts on PET-MAD, where later ones have 112."], "first_starts_that_became_something_else_on_PET-MAD": {"Pt* + CH3*": 6}, "formation_energy_eV": {"reaction": "Pt(solid) + CH4(g) → Pt(CH3)* + 0.5 H2(g)", "rev-vdW-DF2": 0.47, "r²SCAN+rVV10": 0.39, "optB88-vdW": 0.44, "RPBE": 0.35, "range": "0.12 eV, 29% of their mean size (0.08 eV without RPBE)", "signs": "agree"}, "in_rev-vdW-DF2": {"bonded": "Pt to 2 Pt and 2 Si", "bonds_to_the_slab_Å": {"Pt1–Si(s)": [2.3, 2.3], "Pt1–Pt(s)": [2.88, 3.02]}, "own_bonds_Å": {"Pt1–C2": 2.05, "C2–H3": 1.1, "C2–H4": 1.1, "C2–H5": 1.1}, "bader_charge_e": -0.78, "bader_charges_e": {"Pt1": -0.67, "C2": -0.15, "H3": 0.01, "H4": 0.02, "H5": 0.01}, "work_function_eV": {"clean": 5.07, "with_it": 5.03}, "d_band_centre_of_the_bonded_atoms_when_clean_eV": -3.4, "largest_move_of_a_slab_atom_Å": 0.1, "wavenumbers_cm-1": "33 57 77 99 126 138 531 696 733 1163 1381 1392 2923 3005 3028", "poses_and_their_eV_above_it_on_the_structures_mesh": [["Pt to 2 Pt and 2 Si", 0.0], ["Pt to 2 Pt and 2 Si; C to 1 Si", 0.29]], "structure_Å": "Pt1 0.00 0.00 1.42; C2 0.66 -0.60 3.27; H3 1.02 0.28 3.81; H4 1.47 -1.34 3.17; H5 -0.19 -1.05 3.81; Pt(s) -0.84 0.83 -1.21; Pt(s) 1.21 -1.22 -1.06; Si(s) -1.08 -1.46 0.00; Si(s) 1.39 1.14 -0.02"}, "run_times": ["a search for a fragment's poses with the learned potential PET-MAD (101 atoms): 176 s on 16 vCPUs (AMD EPYC).", "relaxations with a learned potential, and not DFT (101 atoms): 13 s on one shared H100.", "rev-vdW-DF2 relaxation of a slab, 6 runs (96 to 101 atoms): 43 to 710 s each on 16 vCPUs (AMD EPYC, Intel Xeon).", "rev-vdW-DF2 single point on a slab, with a search for lower electronic states, 3 runs (96 to 101 atoms): 25 to 973 s each on 16 vCPUs (AMD EPYC, Intel Xeon).", "r²SCAN+rVV10 single point on a slab, with a search for lower electronic states, 2 runs (96 to 101 atoms): 137 to 246 s each on 16 vCPUs (AMD EPYC).", "optB88-vdW single point on a slab, with a search for lower electronic states, 2 runs (96 to 101 atoms): 42 to 60 s each on 16 vCPUs (AMD EPYC).", "RPBE single point on a slab, with a search for lower electronic states, 2 runs (96 to 101 atoms): 25 to 41 s each on 16 vCPUs (AMD EPYC, Intel Xeon).", "rev-vdW-DF2 force constants of an adsorbate by finite differences in the DFT code (101 atoms): 1,172 s on 16 vCPUs (Intel Xeon)."]}